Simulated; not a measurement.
{"material": "amorphous SiO₂/largely crystalline HfO₂ with an oxide layer of 75% Pm and 25% Eu", "family": "dipole layers between amorphous silica and largely crystalline hafnia", "design": {"dopant": "Eu", "codopant": "Pm", "share": 75}, "added_cations_1e14_per_cm2": {"Eu": 1.81, "Pm": 5.44}, "method": "Learned potentials made this structure. NEP89 quenched the two films, and PET-MAD relaxed them, and then, with every mass set to 25 u, melted the middle of the stack at 5000 K, held it at 3200 K for 4.5 ps, cooled it to 1400 K in 9 ps and then to 100 K, and relaxed it. r²SCAN in VASP at 420 eV (PAW, Γ point, dipole correction) then relaxed it for up to 12 steps, towards 0.12 eV/Å. Atoms tagged 0 stayed where the potentials put them, and those tagged 2 moved as one body. A threshold shift is the vacuum step of a blank, which is the same stack with a layer of HfO₂, less this stack's. The learned potential is poor for open 4f shells, so it melted Y in place of Eu, and only the DFT relaxation tells the two apart. There Eu is trivalent, with its 4f electrons held in the core, so their levels are left out of the gap. The learned potential is poor for open 4f shells, so it melted La in place of Pm, and only the DFT relaxation tells the two apart. There Pm is trivalent, with its 4f electrons held in the core, so their levels are left out of the gap. Our DFT code has no PAW file of Eu, Gd or Yb with 4f in the core, so VASP calculated these cells. The undoped ones are our DFT code's.", "check_against_measurements": "This method missed its check: for six elements, differences between mean shifts were 0.32 V off, where 0.25 was allowed and predicting no change gives 0.44. That supports a large change's direction, and not its size. The other quantities are unchecked. No measured shift was compared for Eu. No measured shift was compared for Pm.", "limits": "There is no silicon channel, gate metal or fixed charge, and the layer was put at the interface by hand. The potentials have no explicit long-range electrostatics. PET-MAD's energies favour large dipoles more than r²SCAN's do, so it probably exaggerates differences between layers. The slab's free faces can set its gap. The melt's height is fixed by an assumed volume for each oxide, which the added thickness mostly repeats.", "note": "This is one small glass. Its step scatters from glass to glass by 0.6 to 1.2 V, depending on the layer, so only the mean of many is a prediction. A state's shares are of its weight inside VASP's PAW spheres, and another division would give other shares.", "caution": "Some of these results are doubtful; see the notes after them.", "zero_of_the_shifts": "The blank only adds HfO₂ to HfO₂, which should shift nothing, yet its vacuum step lies 0.26 ± 0.05 V from that of the stack with no layer, for an unknown cause. So the zero of these shifts is unsure by about that much, and those from the blank were mostly more negative than the measured ones.", "threshold_shift_of_all_cells_V": {"mean": -0.5, "standard_error": 0.063, "cells": 128, "mean_from_the_stack_with_no_layer": -0.236}, "r2SCAN": {"vacuum_step_hafnia_less_silica_eV": -0.067, "slab_gap_eV": 3.981, "highest_filled_state_shares": {"O": 0.93, "Si": 0.0, "Hf": 0.06, "Pm": 0.02, "Eu": 0.0}, "lowest_empty_state_shares": {"O": 0.21, "Si": 0.03, "Hf": 0.1, "Pm": 0.33, "Eu": 0.32}, "threshold_shift_V": -0.387, "largest_force_left_eV_per_angstrom": 0.114, "dopants": {"Eu": {"effective_coordination_number": 5.44, "oxygen_bond_angstrom": 2.323, "share_of_its_oxygens_on_Si": 0.77, "share_of_its_oxygens_on_Hf": 0.15}, "Pm": {"effective_coordination_number": 5.66, "oxygen_bond_angstrom": 2.391, "share_of_its_oxygens_on_Si": 0.48, "share_of_its_oxygens_on_Hf": 0.48}}, "Si_O_Si_bridges": 39, "oxygens_on_one_Si": 18, "O_O_bonds": 0}, "structure_from_the_learned_potentials": {"cell_angstrom": [10.5, 10.5, 30.0], "elements": "O O Si Si Si O O O Si O O Si O O Si O Si O Si Si O O O O O Si O Si O O O O Si O Si Si O O Si O O O O Si O O O O O O Si O O Si O O O O O O Si O Si O Si Si O O O Si Si O O O O O O O Hf O O Hf O Hf O Hf Hf O Hf O Hf Hf O O Hf O O O Hf O O O O O O Hf O O Hf O O Hf O O Hf O Hf O Hf O Hf Hf Hf O Hf O Hf O O O Hf O O O O O O O O O Hf O O Hf O O Pm O Eu Pm Pm O O O O Pm O Pm O O O Eu Pm O", "tags": "11100011100110011011101000011110000000100010011110101111001111101011100022111121112122111221121122212221122111211111211112212211121212112211111211111111111111111111", "positions_angstrom": [[2.075, 6.419, 12.458], [9.29, 0.598, 11.036], [0.981, 5.584, 11.517], [5.177, 0.056, 7.143], [10.236, 8.836, 7.529], [8.065, 0.122, 8.842], [5.196, 9.368, 20.004], [0.097, 9.169, 12.222], [0.118, 0.239, 11.977], [1.141, 4.42, 7.923], [4.697, 5.555, 5.963], [3.232, 10.451, 16.404], [1.226, 0.551, 10.847], [2.021, 5.082, 5.558], [1.091, 3.98, 6.356], [9.98, 5.83, 12.04], [5.984, 3.567, 18.26], [6.965, 6.523, 7.106], [8.991, 9.944, 9.96], [4.883, 4.402, 9.745], [1.184, 6.077, 9.948], [5.476, 10.496, 8.706], [7.817, 6.766, 9.467], [4.266, 1.364, 6.744], [8.49, 2.088, 7.114], [3.159, 6.142, 6.088], [2.283, 10.496, 5.773], [4.961, 9.834, 10.065], [1.393, 4.067, 11.915], [3.298, 1.819, 10.543], [5.472, 5.375, 10.903], [9.384, 10.019, 6.733], [2.674, 8.983, 6.286], [4.204, 9.258, 6.864], [2.622, 1.268, 6.756], [8.585, 3.684, 6.77], [8.774, 4.814, 7.95], [2.877, 6.382, 7.676], [2.458, 0.63, 9.877], [6.706, 0.15, 6.537], [2.934, 7.616, 5.405], [1.292, 8.655, 7.118], [5.181, 7.979, 15.304], [8.154, 0.487, 7.264], [1.854, 2.555, 6.178], [8.172, 8.821, 10.868], [3.284, 4.641, 9.547], [0.021, 1.146, 13.29], [5.448, 2.947, 10.23], [9.471, 7.399, 7.336], [4.712, 1.96, 11.287], [7.084, 4.106, 6.179], [7.017, 6.889, 12.063], [3.749, 7.515, 15.862], [4.62, 2.544, 12.773], [0.521, 7.602, 14.305], [10.009, 3.853, 5.924], [5.543, 4.683, 8.326], [5.08, 5.316, 13.511], [4.193, 6.661, 17.139], [7.075, 7.636, 10.596], [7.354, 4.356, 12.867], [2.037, 7.558, 13.667], [2.164, 1.002, 8.316], [6.225, 5.391, 12.379], [2.068, 5.464, 8.739], [3.08, 8.719, 13.434], [3.348, 9.748, 9.974], [5.352, 0.391, 11.297], [8.352, 6.4, 7.969], [6.032, 5.204, 6.853], [10.206, 9.215, 9.11], [9.464, 3.388, 22.951], [1.959, 10.248, 22.332], [9.88, 1.778, 20.961], [8.246, 2.298, 14.52], [4.294, 10.303, 17.719], [0.078, 8.646, 20.483], [3.401, 8.649, 22.78], [5.247, 2.124, 17.976], [7.514, 6.91, 22.13], [1.068, 6.94, 20.512], [10.043, 8.732, 24.595], [6.005, 3.892, 21.644], [1.989, 1.653, 24.257], [3.17, 1.612, 22.594], [8.975, 8.614, 18.972], [5.092, 5.748, 21.804], [8.86, 5.124, 19.172], [4.218, 3.43, 22.747], [8.776, 1.469, 22.746], [0.643, 0.059, 20.652], [9.837, 0.038, 19.057], [6.9, 4.804, 23.491], [6.1, 0.084, 21.496], [2.296, 10.235, 19.345], [9.855, 7.082, 22.71], [7.302, 7.795, 24.522], [6.026, 6.668, 23.57], [7.076, 0.869, 19.665], [9.97, 10.223, 22.456], [1.594, 3.604, 22.457], [2.07, 8.7, 24.411], [6.919, 2.092, 22.065], [7.55, 3.464, 18.662], [0.716, 6.975, 24.17], [1.813, 6.864, 22.472], [2.877, 8.224, 20.891], [6.22, 7.548, 20.578], [2.467, 5.15, 20.536], [1.982, 5.079, 24.48], [3.469, 1.413, 19.136], [6.43, 0.446, 15.62], [8.81, 5.567, 17.094], [2.096, 3.212, 16.401], [5.173, 4.191, 19.55], [8.809, 5.292, 22.712], [7.105, 8.964, 17.891], [1.087, 3.556, 20.379], [7.866, 8.966, 14.122], [3.451, 5.385, 18.678], [3.113, 5.225, 22.771], [0.601, 3.437, 24.151], [9.567, 8.571, 17.049], [8.472, 8.591, 23.117], [9.985, 1.472, 24.439], [3.569, 8.598, 19.028], [10.328, 5.168, 20.91], [2.021, 1.766, 20.765], [7.469, 10.385, 23.115], [6.426, 0.295, 17.637], [10.006, 5.262, 24.492], [8.243, 1.174, 17.292], [5.486, 8.44, 22.333], [7.706, 9.049, 20.809], [2.134, 7.088, 18.76], [4.031, 6.815, 23.832], [4.397, 0.072, 23.018], [3.688, 3.427, 15.376], [4.697, 6.892, 19.435], [8.761, 1.782, 19.107], [10.091, 6.779, 19.0], [4.569, 1.463, 20.799], [0.777, 10.322, 24.045], [2.795, 8.801, 16.472], [2.262, 1.152, 16.957], [6.849, 6.809, 16.794], [5.901, 4.481, 16.937], [9.223, 7.771, 12.915], [9.724, 3.409, 13.221], [6.12, 3.03, 14.77], [1.031, 3.75, 14.836], [10.17, 3.428, 18.907], [7.536, 6.756, 19.18], [5.656, 8.387, 10.322], [5.367, 9.683, 13.809], [2.763, 6.615, 14.912], [8.913, 0.155, 15.249], [2.62, 3.215, 18.759], [2.014, 5.02, 17.239], [7.8, 4.581, 20.961], [3.029, 4.354, 13.494], [0.385, 6.733, 16.669], [3.848, 0.341, 15.022]]}, "structure_after_r2SCAN": {"cell_angstrom": [10.5, 10.5, 30.0], "elements": "O O Si Si Si O O O Si O O Si O O Si O Si O Si Si O O O O O Si O Si O O O O Si O Si Si O O Si O O O O Si O O O O O O Si O O Si O O O O O O Si O Si O Si Si O O O Si Si O O O O O O O Hf O O Hf O Hf O Hf Hf O Hf O Hf Hf O O Hf O O O Hf O O O O O O Hf O O Hf O O Hf O O Hf O Hf O Hf O Hf Hf Hf O Hf O Hf O O O Hf O O O O O O O O O Hf O O Hf O O Pm O Eu Pm Pm O O O O Pm O Pm O O O Eu Pm O", "tags": "11100011100110011011101000011110000000100010011110101111001111101011100022111121112122111221121122212221122111211111211112212211121212112211111211111111111111111111", "positions_angstrom": [[2.126, 6.668, 12.283], [9.259, 0.698, 10.981], [1.009, 5.742, 11.479], [5.177, 0.056, 7.143], [10.236, 8.836, 7.529], [8.065, 0.122, 8.842], [5.56, 9.79, 19.678], [0.193, 9.386, 12.139], [0.112, 0.46, 11.906], [1.141, 4.42, 7.923], [4.697, 5.555, 5.963], [3.436, 10.734, 16.206], [1.193, 0.802, 10.767], [2.021, 5.082, 5.558], [1.091, 3.98, 6.356], [10.021, 5.969, 12.057], [6.299, 3.865, 18.009], [6.965, 6.523, 7.106], [9.019, 9.987, 9.956], [4.895, 4.419, 9.75], [1.16, 6.142, 9.883], [5.476, 10.496, 8.706], [7.83, 6.798, 9.457], [4.266, 1.364, 6.744], [8.49, 2.088, 7.114], [3.159, 6.142, 6.088], [2.283, 10.496, 5.773], [4.967, 9.858, 10.084], [1.434, 4.239, 11.897], [3.384, 1.858, 10.578], [5.467, 5.401, 10.914], [9.384, 10.019, 6.733], [2.674, 8.983, 6.286], [4.204, 9.258, 6.864], [2.622, 1.268, 6.756], [8.585, 3.684, 6.77], [8.774, 4.814, 7.95], [2.877, 6.382, 7.676], [2.489, 0.717, 9.892], [6.706, 0.15, 6.537], [2.934, 7.616, 5.405], [1.292, 8.655, 7.118], [5.448, 8.237, 15.163], [8.154, 0.487, 7.264], [1.854, 2.555, 6.178], [8.212, 8.867, 10.856], [3.29, 4.659, 9.555], [-0.02, 1.401, 13.194], [5.514, 2.973, 10.194], [9.471, 7.399, 7.336], [4.818, 2.001, 11.293], [7.084, 4.106, 6.179], [7.069, 6.947, 12.04], [3.989, 7.717, 15.609], [4.825, 2.614, 12.764], [0.718, 7.88, 14.2], [10.009, 3.853, 5.924], [5.543, 4.683, 8.326], [5.276, 5.39, 13.539], [4.413, 6.613, 16.694], [7.114, 7.691, 10.585], [7.481, 4.391, 12.712], [2.2, 7.82, 13.476], [2.164, 1.002, 8.316], [6.335, 5.444, 12.328], [2.068, 5.464, 8.739], [3.308, 8.925, 13.247], [3.348, 9.812, 10.013], [5.425, 0.415, 11.298], [8.352, 6.4, 7.969], [6.032, 5.204, 6.853], [10.206, 9.215, 9.11], [9.79, 3.77, 22.65], [2.285, 10.631, 22.031], [10.22, 2.186, 20.682], [8.42, 2.674, 14.581], [4.551, 10.648, 17.476], [0.478, 9.0, 20.191], [3.727, 9.031, 22.48], [5.567, 2.412, 17.803], [7.834, 7.286, 21.852], [1.403, 7.276, 20.22], [10.369, 9.115, 24.295], [6.351, 4.288, 21.394], [2.315, 2.036, 23.956], [3.496, 1.995, 22.293], [9.354, 8.963, 18.668], [5.434, 6.161, 21.465], [9.174, 5.48, 18.89], [4.544, 3.813, 22.446], [9.102, 1.852, 22.446], [0.963, 0.426, 20.382], [10.135, 0.395, 18.849], [7.226, 5.187, 23.191], [6.415, 0.467, 21.243], [2.629, 10.581, 19.149], [10.181, 7.465, 22.409], [7.628, 8.178, 24.221], [6.352, 7.051, 23.27], [7.405, 1.228, 19.473], [10.296, 10.606, 22.155], [1.92, 3.987, 22.157], [2.396, 9.083, 24.11], [7.237, 2.485, 21.808], [7.865, 3.803, 18.429], [1.042, 7.357, 23.87], [2.139, 7.246, 22.171], [3.313, 8.524, 20.617], [6.543, 7.943, 20.292], [2.776, 5.509, 20.264], [2.308, 5.462, 24.179], [3.785, 1.764, 18.901], [6.593, 0.779, 15.489], [9.022, 6.02, 16.84], [2.153, 3.493, 16.358], [5.474, 4.585, 19.235], [9.135, 5.674, 22.411], [7.465, 9.236, 17.622], [1.378, 3.911, 20.11], [7.931, 9.409, 13.89], [3.694, 5.713, 18.374], [3.439, 5.607, 22.471], [0.927, 3.819, 23.851], [10.017, 9.022, 16.821], [8.798, 8.974, 22.816], [10.311, 1.854, 24.138], [3.879, 8.987, 18.775], [10.644, 5.531, 20.613], [2.334, 2.142, 20.486], [7.795, 10.768, 22.814], [6.69, 0.547, 17.527], [10.332, 5.645, 24.191], [8.483, 1.425, 17.12], [5.812, 8.822, 22.033], [8.047, 9.384, 20.535], [2.513, 7.45, 18.494], [4.357, 7.198, 23.531], [4.723, 0.455, 22.718], [3.763, 3.664, 15.382], [5.178, 7.343, 18.854], [9.068, 2.131, 18.855], [10.434, 7.119, 18.717], [4.875, 1.835, 20.548], [1.103, 10.704, 23.744], [3.127, 9.022, 16.328], [2.442, 1.409, 16.79], [6.859, 7.048, 16.856], [6.266, 4.677, 16.619], [9.3, 7.992, 12.931], [9.824, 3.681, 13.224], [6.243, 3.247, 14.666], [1.094, 4.028, 14.776], [10.49, 3.754, 18.599], [7.876, 7.066, 19.0], [5.687, 8.419, 10.304], [5.596, 9.974, 13.754], [2.937, 6.856, 14.685], [8.969, 0.538, 15.074], [2.93, 3.548, 18.497], [2.084, 5.347, 17.141], [8.137, 4.934, 20.69], [3.127, 4.566, 13.458], [0.593, 7.063, 16.448], [3.999, 0.607, 14.803]]}, "notes_on_the_results": {"known_limit": "Where our DFT code holds a lanthanide's 4f shell in the core, it uses pslibrary's PAW files with an added f projector. That projector was set by agreement with VASP, so a repeat in VASP isn't wholly independent. "}, "run_times": ["melt and quench of 2 cells with the learned potential PET-MAD, 64 runs (164 atoms): 1,916 to 7,999 s each on 4 vCPUs (AMD EPYC, Intel Xeon).", "r²SCAN relaxation in VASP, 128 runs (164 atoms): 861 to 7,116 s each on 16 vCPUs (AMD EPYC, Intel Xeon).", "HSE06 single point in VASP, 4 runs (164 atoms): 1,146 to 2,007 s each on 16 vCPUs (AMD EPYC)."]}